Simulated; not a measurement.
{"formula": "Mg2Ag2Au", "space_group": "C2/m", "property": "electric field gradients and quadrupole couplings", "method": {"name": "r²SCAN", "program": "dft", "known_error": "These runs use's own PAW data, which differ from the ground state's."}, "notes": ["The gradients are for atoms at rest. Vzz is the tensor's principal value of largest size. A coupling is the size of eQVzz/h, for the isotope's tabulated quadrupole moment Q (Stone, IAEA, INDC(NDS)-0833, 2021).", "Spin–orbit coupling is left out, which can move the gradients at and beside Au. In our tests it moved some heavy elements' by next to nothing, and Bi's in Bi₂Se₃ by over half."], "caution": "Some of these results are doubtful; see the notes after them.", "structure": {"cell": {"a": 8.947, "b": 4.093, "c": 6.399, "beta": 131.25}, "sites": [["Mg", "4i", 0.409, 0, 0.1967], ["Ag", "4i", 0.1967, 0, 0.6014], ["Au", "2a", 0, 0, 0]], "relaxed_in": "r²SCAN", "starting_structure": "a calculated one from the Alexandria database"}, "values": {"sites": {"Mg": {"Vzz_1e21_V_per_m2": 0.56, "asymmetry": 0.14, "isotope": "25Mg", "quadrupole_coupling_size_MHz": 2.7, "highest_NQR_line_MHz": 0.808}, "Ag": {"Vzz_1e21_V_per_m2": -2.62, "asymmetry": 0.08}, "Au": {"Vzz_1e21_V_per_m2": -11.6, "asymmetry": 0.49, "Vzz_axis": "at 82° to its shortest bond (to Mg)", "isotope": "197Au", "quadrupole_coupling_size_MHz": 154, "highest_NQR_line_MHz": 79.9}}}, "ground_state": {"method": "r²SCAN", "program": "dft", "energy_above_hull_meV_per_atom": 49, "magnetic_order": "none"}, "notes_on_the_results": {"notes": ["At Au, a coarser mesh of k-points changes the gradient by 5%.", "By Löwdin's projections in the DFT code, Au's d orbitals hold 9.82 electrons, and dxy + dx²−y² − (dxz + dyz)/2 − dz² is +0.01, with z along the axis of Vzz. These counts move charge from anions to cations, so they compare only between sites with like neighbours, and to about 0.03 electron. A positive imbalance makes Vzz more positive, but uneven p orbitals, which aren't counted, often outweigh it.", "The gradient at Au is less sure than the known error says. Those of linear gold(I) were 11 to 38% too small, and those of square-planar gold(III) up to 1.9 mm/s off, most of all where the measured one is near zero.", "At Mg and Ag, a coarser mesh of k-points may change the gradient by up to a quarter, or by 0.04 × 10²¹ V/m² where it is small.", "The remaining notes are on the crystal's structure and ground state.", "The crystal's relaxation began in space group C2/c with 10 atoms in the primitive cell, and ended within 0.03 Å of the higher symmetry of space group C2/m."]}, "run_times": {"this_property": ["r²SCAN single point with electric field gradients (5 atoms, 4,680 k-points): 4.7 min on 4 vCPUs (Intel Xeon).", "r²SCAN single point with electric field gradients on a coarser k-mesh as a check (5 atoms, 2,304 k-points): 88 s on 4 vCPUs (Intel Xeon).", "r²SCAN single point (5 atoms, 1,008 k-points): 32 s on 4 vCPUs (Intel Xeon).", "Together these used 27 vCPU-minutes."]}}